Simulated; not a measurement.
{"film": "amorphous In–Ga–Zn oxide (In:Ga:Zn = 1:2:1)", "defect": "one added H", "series": "Added H atoms in amorphous In–Ga–Zn oxide (In:Ga:Zn = 1:2:1), from site to site", "method": "Plane-wave PAW DFT in our DFT code, at the one k-point (¼, ¼, ¼) and at the film's own fixed lattice. r²SCAN found the structures, with the middle of a smooth cutoff at 330 eV in the searches and then at 540 eV. HSE06, DD-PBE0 and HISS are single points at those structures, at 510 eV. DD-PBE0 has 1/ε∞ = 0.287 of exact exchange, by the film's calculated ε∞, and HISS is a double range-separated hybrid. An even number of electrons was relaxed without spin, and then tested for a lower magnetic state in r²SCAN, but in the hybrids only at saddles with a narrow gap. \"HSE06, relaxed\" is no single point, but has each structure converged again in HSE06. At each charge DFT relaxed starting structures about the site, and for a full shell that stayed there a learned potential proposed more. The lowest form at the site was taken, which needn't be the lowest in the cell. Where hops were searched, it then settled, step by step, into any lower minimum that it reaches with its electrons kept, either over less than 0.2 eV or, if that minimum is no hop away, by a way no higher than its lowest hop. Values are for the settled form unless they say otherwise. H was searched throughout one sphere, of radius 3.5 Å about an O, so its forms lie at different places. At +1 it's a hydroxyl. At −1 it was searched as H⁻ on metal, and separately as a hydroxyl beside two electrons that metals trap within 4.2 Å of the H, and a level takes the lower of those in each method unless it says otherwise. That second search mostly began by drawing two metals together as the O between them made way. It had no learned potential, hops or settling, so how fast its form arises is unknown, and charge 0 wasn't started from it. A hop moves an O or H by over 1.5 Å to another site, or changes what an H is bonded to. It keeps any trapped electrons at every minimum and saddle on its way, and in r²SCAN has a barrier back of at least 0.15 eV. Its barrier is r²SCAN's highest saddle over the start, with no zero-point energy or correction for images. Where it has several, those within 0.1 eV of that one were tested too, and some lower ones, as where its prefactor is large. Its rate adds the waiting time over any of them that lengthens the wait by a quarter or more in some method. An untested one may still be the slowest. A rate is along that one way, and counts no time in any minimum but the start. A hop's end may fall further. A single hop may be undone, so these aren't the activation energies of diffusion. Climbing-image nudged elastic bands (NEBs) ran towards the likeliest neighbouring minima. A saddle was sought at each hump, and any that converged was relaxed down both sides, until saddles, or NEBs with no hump, joined the two ends, or a few rounds had run. The lowest hops found are given, with each sort of end in turn. Rates are from harmonic transition-state theory with quantum modes and no thermal expansion, times Skodje and Truhlar's tunnelling factor for a parabolic barrier. A prefactor is one saddle's rate divided by exp(−barrier/kT), so it includes the zero-point energy, which the barrier leaves out. Every method's rate has r²SCAN's prefactor, in which any other mode within 15 cm⁻¹ of zero counts as 15. The modes are the whole cell's, at the lower cutoff. Structures and charges are r²SCAN's. In, Ga and Zn count as bonded to O within 2.65, 2.35 and 2.5 Å, and to H within 2.45, 2.2 and 2.25. A bond to O is broken or made if it passes that by 0.15 Å on both sides. Coordinates are in Å from the O, the vacant site, the H or the middle of two H.", "film's_making": "The film is modelled by 8 cubic, periodic and stoichiometric cells of 171 atoms, with no surface and no hydrogen of their own. A learned potential cooled each from a melt, at 10 K/ps from 1,900 to 700 K, at no pressure. r²SCAN relaxed the cells to zero pressure, though a cube keeps a shear stress of about 1 GPa, and aged them: it put a vacancy (neutral, and +2) or a proton at each O, or a hydride beside each metal atom, relaxed, undid that and relaxed again, and kept any form that was over 0.04 eV lower with no O–O or metal–metal bond. A wider search can still find lower ones. A sputtered or ALD film isn't made so, and its structure may differ.", "known_errors": "At 34 sites r²SCAN's search was repeated with twice the effort and another seed. Of their 50 lowest barriers, 37 stayed within 0.05 eV. The rest moved by a median of 24%, and three several-fold, mostly as the defect began in another form. At the full cutoff and with opposite finite differences, 12 hops' r²SCAN prefactors moved by 0.08 of a decade (root mean square; 20%), but the harmonic approximation itself wasn't tested. Converged again in cells eight times as large, in r²SCAN at the lower cutoff, 61 barriers moved by 0.10 eV (root mean square; 12% of their mean), and most where the defect rearranges the film widely. Nine more had saddles whose filled level lay over r²SCAN's conduction edge or within 0.3 eV of it, and at least four of those ionised. Even with their electrons kept at the defect, the nine fell by 25% on average (17% in HSE06 at those structures), and two by over 75%. At the same structures, 31 r²SCAN barriers differed in VASP by 0.05 eV (root mean square; 6%). Against the RPA at the same structures, 36 barriers of defects with H were on average 12% lower in r²SCAN, and 7 to 8% in HSE06 and DD-PBE0, while HISS's scattered by 12%. For 24 of bare vacancies, the root mean square difference was 5% in HSE06 and DD-PBE0, 10% in r²SCAN and 14% in HISS. ", "lab_check": "We found no measurement of single hops in a film, or of H⁻'s, so only H⁺'s long-range diffusion was tested. For H⁺ in crystalline In₂O₃, HSE06's diffusivity at 450 °C was 6 times the measured one, within our bar of 30 times, but its activation energy was 44% (0.21 eV) too high, which misses our bar of 25%. In amorphous InGaZnO₄, HSE06's diffusivity (a geometric mean of eight cells) was off from four measured ones by a factor of 12 (from the logarithms' root mean square), within the bar of 30, being about 12 times too low at 100 °C and 19 times too high at 400. Its activation energy was 54% (0.44 eV) over the slope through those four, which misses the bar of 25%, and the other methods' were 46 to 68% over. The search was widened after the first comparison, in which HSE06 had a factor of 14 and 61%. The four are from one study, by way of a later paper's figure, of films rich in H whose ratio we took to be 1:1:1, and don't lie on one line: deuterium's slope up to 200 °C is 0.89 eV, and H's from 300 °C is 1.29. In crystalline ZnO, where we set no bar as measured slopes disagree, HSE06's diffusivity at 300 °C was about 85 times two measured ones, which traps may lower. Models of films' anneals and transistors' drift that were built on like calculations have missed their tests against measurements.", "cell": {"atoms": "In18 Ga36 Zn18 O99", "side_Å": 12.97, "film's_density_g/cm³": 5.66}, "site": "cell 4, site 90, an O that was chosen at random, apart from its cell's others", "charges": [{"charge": "+1", "start": {"hydrogen_is": "a hydroxyl", "hydrogen": [{"nearest_O_Å": 0.967, "next_O_Å": 2.58, "between_those_O_Å": 3.22, "nearest_O's_metals": "Zn at 1.99 Å (4 O), Zn at 2.03 Å (4 O), Zn at 2.09 Å (4 O)", "Bader_charge_e": 0.58}]}, "search": "19 relaxations at neighbouring places, 34 NEBs and 38 saddles", "hops": [{"hop": "the proton moves to another O", "saddles_on_the_way": 1, "H_moves_Å": [1.73], "film's_change": {"furthest_move": "O by 0.71 Å", "move_over_0.5_Å": "1 O", "bonds_broken": "2 Ga–O", "bonds_made": "1 Ga–O"}, "saddle": {"its_unstable_mode_moves_most": "H", "hydrogen": [{"nearest_O_Å": 1.157, "next_O_Å": 1.34, "between_those_O_Å": 2.4, "nearest_O's_metals": "Zn at 2.05 Å (4 O), In at 2.15 Å (5 O), In at 2.19 Å (6 O)", "Bader_charge_e": 0.61}], "atoms_within_3.5_Å_of_the_moving_H_xyz": "H 0.00 0.00 0.00; O 0.02 -0.59 -1.00; O -0.59 0.16 1.20; Zn -0.90 -1.70 0.46; In -1.61 0.43 -2.04; Zn -2.05 1.43 1.12; In 1.79 -1.33 -1.97; O -0.80 2.55 -1.60; Zn -0.23 -0.04 3.11; O -2.96 0.86 -0.53; Ga 0.78 3.06 -0.79; O 2.29 2.00 -1.20; O 3.21 -0.53 -0.66; O 0.42 3.24 1.03", "imaginary_wavenumber_cm⁻¹": 946}, "end": {"hydrogen_is": "a hydroxyl", "hydrogen": [{"nearest_O_Å": 0.98, "next_O_Å": 2.13, "between_those_O_Å": 2.72, "nearest_O's_metals": "Zn at 2.12 Å (4 O), In at 2.22 Å (6 O), In at 2.24 Å (6 O)", "Bader_charge_e": 0.6}]}, "end_over_the_start_eV": {"r²SCAN": 0.8, "HSE06": 0.83, "DD-PBE0": 0.83, "HISS": 0.82, "HSE06, relaxed": 0.82}, "barrier_eV": {"r²SCAN": 0.99, "HSE06": 1.03, "DD-PBE0": 1.06, "HISS": 1.11, "HSE06, relaxed": 1.03}, "barrier's_range_across_methods": {"eV": 0.12, "percent_of_their_mean": 12}, "zero-point_change_eV": -0.12, "rates": {"100 °C": {"prefactor_THz": 1200.0, "log10_of_the_rate_per_second": {"r²SCAN": 1.7, "HSE06": 1.1, "DD-PBE0": 0.8, "HISS": 0.1, "HSE06, relaxed": 1.1}, "range_in_decades": 1.6, "H's_rate_over_D's": 4.1}, "250 °C": {"prefactor_THz": 370.0, "log10_of_the_rate_per_second": {"r²SCAN": 5.1, "HSE06": 4.6, "DD-PBE0": 4.4, "HISS": 3.9, "HSE06, relaxed": 4.6}, "range_in_decades": 1.2, "H's_rate_over_D's": 2.9}, "400 °C": {"prefactor_THz": 200.0, "log10_of_the_rate_per_second": {"r²SCAN": 6.9, "HSE06": 6.6, "DD-PBE0": 6.4, "HISS": 6.0, "HSE06, relaxed": 6.6}, "range_in_decades": 0.9, "H's_rate_over_D's": 2.4}}}, {"hop": "the proton moves to another O", "saddles_on_the_way": 2, "H_moves_Å": [3.58], "film's_change": {"furthest_move": "Zn by 0.97 Å", "move_over_0.5_Å": "1 Zn, 2 Ga and 2 O", "bonds_broken": "2 Ga–O and 1 Zn–O", "bonds_made": "3 Ga–O and 1 Zn–O"}, "saddle": {"its_unstable_mode_moves_most": "H", "hydrogen": [{"nearest_O_Å": 1.002, "next_O_Å": 1.67, "between_those_O_Å": 2.55, "nearest_O's_metals": "Ga at 1.95 Å (4 O), Ga at 1.97 Å (4 O), In at 2.24 Å (5 O)", "Bader_charge_e": 0.63}], "atoms_within_3.5_Å_of_the_moving_H_xyz": "H 0.00 0.00 0.00; O -0.93 -0.16 0.34; O 1.31 -0.67 -0.79; Ga -0.99 -1.89 -0.56; Zn 0.94 1.02 -1.74; O -0.01 2.34 -0.63; O 1.37 0.45 2.01; Zn 2.22 -0.87 0.89; Ga -2.20 1.34 0.16; In -0.59 0.23 2.52; O -0.34 0.16 -2.95; O -1.69 1.94 1.85; O -2.29 -1.34 -1.75; O -1.04 -2.95 0.94; Zn 1.72 -2.26 -1.90; O 0.00 -3.09 -1.53", "imaginary_wavenumber_cm⁻¹": 92}, "end": {"hydrogen_is": "a hydroxyl", "hydrogen": [{"nearest_O_Å": 1.005, "next_O_Å": 1.65, "between_those_O_Å": 2.65, "nearest_O's_metals": "Ga at 2.00 Å (5 O), In at 2.14 Å (5 O), Ga at 2.27 Å (5 O)", "Bader_charge_e": 0.62}]}, "end_over_the_start_eV": {"r²SCAN": 0.56, "HSE06": 0.62, "DD-PBE0": 0.64, "HISS": 0.7, "HSE06, relaxed": 0.61}, "barrier_eV": {"r²SCAN": 1.06, "HSE06": 1.05, "DD-PBE0": 1.05, "HISS": 1.03, "HSE06, relaxed": 1.05}, "barrier's_range_across_methods": {"eV": 0.02, "percent_of_their_mean": 2}, "zero-point_change_eV": -0.01, "rates": {"100 °C": {"prefactor_THz": 11.0, "log10_of_the_rate_per_second": {"r²SCAN": -1.3, "HSE06": -1.2, "DD-PBE0": -1.1, "HISS": -0.9, "HSE06, relaxed": -1.2}, "range_in_decades": 0.3, "H's_rate_over_D's": 1.2}, "250 °C": {"prefactor_THz": 9.9, "log10_of_the_rate_per_second": {"r²SCAN": 2.8, "HSE06": 2.9, "DD-PBE0": 2.9, "HISS": 3.0, "HSE06, relaxed": 2.9}, "range_in_decades": 0.2, "H's_rate_over_D's": 1.2}, "400 °C": {"prefactor_THz": 9.3, "log10_of_the_rate_per_second": {"r²SCAN": 5.0, "HSE06": 5.1, "DD-PBE0": 5.1, "HISS": 5.2, "HSE06, relaxed": 5.1}, "range_in_decades": 0.2, "H's_rate_over_D's": 1.2}}}, {"hop": "the proton moves to another O", "saddles_on_the_way": 3, "H_moves_Å": [3.01], "film's_change": {"furthest_move": "O by 0.96 Å", "move_over_0.5_Å": "3 O and 1 Ga", "bonds_broken": "2 Ga–O", "bonds_made": "2 Ga–O"}, "saddle": {"its_unstable_mode_moves_most": "H", "hydrogen": [{"nearest_O_Å": 1.214, "next_O_Å": 1.24, "between_those_O_Å": 2.45, "nearest_O's_metals": "Zn at 1.91 Å (4 O), Zn at 1.97 Å (4 O), Ga at 2.02 Å (5 O)", "Bader_charge_e": 0.62}], "atoms_within_3.5_Å_of_the_moving_H_xyz": "H 0.00 0.00 0.00; O -1.16 0.10 0.36; O 1.22 -0.11 -0.19; Zn -0.54 1.78 1.17; Zn -1.47 -1.76 0.02; Ga 1.70 -0.15 -2.01; Ga 2.57 -0.17 1.08; O -1.33 2.50 -0.41; O 0.13 -0.61 -2.84; Ga -2.65 1.12 -0.53; O -2.03 -2.16 -1.77; O -0.57 -3.40 0.49; O 0.74 2.53 2.29", "imaginary_wavenumber_cm⁻¹": 813}, "end": {"hydrogen_is": "a hydroxyl", "hydrogen": [{"nearest_O_Å": 0.985, "next_O_Å": 2.01, "between_those_O_Å": 2.99, "nearest_O's_metals": "Zn at 1.92 Å (4 O), Ga at 1.99 Å (5 O), Zn at 2.10 Å (4 O)", "Bader_charge_e": 0.59}]}, "end_over_the_start_eV": {"r²SCAN": 0.92, "HSE06": 0.93, "DD-PBE0": 0.91, "HISS": 0.87, "HSE06, relaxed": 0.93}, "barrier_eV": {"r²SCAN": 1.19, "HSE06": 1.23, "DD-PBE0": 1.23, "HISS": 1.24, "HSE06, relaxed": 1.23}, "barrier's_range_across_methods": {"eV": 0.05, "percent_of_their_mean": 4}, "zero-point_change_eV": -0.11, "other_saddles_that_slow_it": [{"over_r²SCAN's_highest_eV": {"r²SCAN": -0.04, "HSE06": -0.02, "DD-PBE0": -0.03, "HISS": -0.08}, "imaginary_wavenumber_cm⁻¹": 116, "zero-point_change_eV": 0.02, "prefactor_THz": {"100 °C": 3.3, "250 °C": 3.8, "400 °C": 4.0}}, {"over_r²SCAN's_highest_eV": {"r²SCAN": -0.07, "HSE06": -0.09, "DD-PBE0": -0.1, "HISS": -0.12}, "imaginary_wavenumber_cm⁻¹": 38, "zero-point_change_eV": 0.0, "prefactor_THz": {"100 °C": 2.2, "250 °C": 2.0, "400 °C": 1.8}}], "rates": {"100 °C": {"prefactor_THz": 85.0, "log10_of_the_rate_per_second": {"r²SCAN": -3.3, "HSE06": -3.9, "DD-PBE0": -3.8, "HISS": -3.5, "HSE06, relaxed": -3.9}, "range_in_decades": 0.7, "H's_rate_over_D's": 1.3}, "250 °C": {"prefactor_THz": 34.0, "log10_of_the_rate_per_second": {"r²SCAN": 1.1, "HSE06": 0.7, "DD-PBE0": 0.8, "HISS": 1.0, "HSE06, relaxed": 0.7}, "range_in_decades": 0.4, "H's_rate_over_D's": 1.3}, "400 °C": {"prefactor_THz": 20.0, "log10_of_the_rate_per_second": {"r²SCAN": 3.5, "HSE06": 3.3, "DD-PBE0": 3.3, "HISS": 3.4, "HSE06, relaxed": 3.2}, "range_in_decades": 0.3, "H's_rate_over_D's": 1.3}}, "notes": ["Its rates, and H's over D's (in r²SCAN), count the other saddles given too, while the barrier and the prefactor beside them are those of r²SCAN's highest alone. A height over it is from single points at both saddles, as the search left them, with spin tested only at a narrow gap. Relaxed HSE06 takes HSE06's."]}]}, {"charge": "−1", "start": {"hydrogen_is": "H on metal", "hydrogen": [{"nearest_O_Å": 2.474, "its_metals": "Zn at 1.67 Å (3 O), Ga at 1.86 Å (4 O)", "Bader_charge_e": -0.48}]}, "search": "43 relaxations at neighbouring places, 22 NEBs and 27 saddles", "ionising": "It can give electrons to the conduction band, as it becomes a hydroxyl. In r²SCAN the lowest such way found has its top 1.41 eV over the start. That is only an upper bound, and has no rate, since the band lies well over its true edge at this k-point.", "hops": [{"hop": "H moves among the metals", "saddles_on_the_way": 2, "H_moves_Å": [2.86], "film's_change": {"furthest_move": "In by 1.30 Å", "move_over_0.5_Å": "1 In and 2 O", "bonds_broken": "2 In–O", "bonds_made": "2 In–O, 1 Ga–O and 2 Zn–O"}, "saddle": {"its_unstable_mode_moves_most": "H", "hydrogen": [{"nearest_O_Å": 2.13, "its_metals": "Zn at 1.57 Å (3 O), Ga at 2.12 Å (5 O)", "Bader_charge_e": -0.43}], "atoms_within_3.5_Å_of_the_moving_H_xyz": "H 0.00 0.00 0.00; Zn -0.98 1.17 0.36; Ga 0.95 -1.70 0.82; O 1.81 -0.81 -0.77; Zn -0.02 -1.39 -1.85; O -0.09 2.30 -1.05; O -0.39 -2.50 -0.31; O -0.02 -1.22 2.30; In 1.56 1.35 -1.76; O -2.55 0.22 1.09; O 2.39 -0.65 1.82; Ga 1.16 0.04 3.06; O -1.15 -0.44 -3.12; O -1.52 2.46 1.77", "imaginary_wavenumber_cm⁻¹": 257}, "end": {"hydrogen_is": "H on metal", "hydrogen": [{"nearest_O_Å": 2.425, "its_metals": "Zn at 1.65 Å (3 O), Zn at 1.70 Å (4 O)", "Bader_charge_e": -0.44}]}, "end_over_the_start_eV": {"r²SCAN": 0.22, "HSE06": 0.26, "DD-PBE0": 0.28, "HISS": 0.37, "HSE06, relaxed": 0.25}, "barrier_eV": {"r²SCAN": 0.58, "HSE06": 0.57, "DD-PBE0": 0.58, "HISS": 0.65, "HSE06, relaxed": 0.56}, "barrier's_range_across_methods": {"eV": 0.09, "percent_of_their_mean": 15}, "zero-point_change_eV": -0.03, "rates": {"100 °C": {"prefactor_THz": 23.0, "log10_of_the_rate_per_second": {"r²SCAN": 5.6, "HSE06": 5.6, "DD-PBE0": 5.5, "HISS": 4.5, "HSE06, relaxed": 5.8}, "range_in_decades": 1.2, "H's_rate_over_D's": 1.2}, "250 °C": {"prefactor_THz": 21.0, "log10_of_the_rate_per_second": {"r²SCAN": 7.8, "HSE06": 7.8, "DD-PBE0": 7.7, "HISS": 7.0, "HSE06, relaxed": 7.9}, "range_in_decades": 0.9, "H's_rate_over_D's": 1.2}, "400 °C": {"prefactor_THz": 21.0, "log10_of_the_rate_per_second": {"r²SCAN": 9.0, "HSE06": 9.0, "DD-PBE0": 8.9, "HISS": 8.4, "HSE06, relaxed": 9.1}, "range_in_decades": 0.7, "H's_rate_over_D's": 1.2}}}, {"hop": "H moves among the metals", "saddles_on_the_way": 2, "H_moves_Å": [4.26], "film's_change": {"furthest_move": "In by 1.31 Å", "move_over_0.5_Å": "1 In and 3 O", "bonds_broken": "2 In–O", "bonds_made": "1 In–O, 1 Ga–O and 2 Zn–O"}, "saddle": {"its_unstable_mode_moves_most": "H", "hydrogen": [{"nearest_O_Å": 1.905, "its_metals": "In at 1.77 Å (4 O), In at 1.80 Å (5 O)", "Bader_charge_e": -0.37}], "atoms_within_3.5_Å_of_the_moving_H_xyz": "H 0.00 0.00 0.00; In -0.67 1.27 -1.04; In 1.17 0.36 1.33; O -1.12 -1.54 -0.10; O 0.86 2.27 0.14; O 1.88 -1.74 0.66; In 0.28 -2.24 -1.39; O 0.02 -0.91 2.50; O -0.74 -0.45 -2.54; O 2.02 0.53 -2.08; O -2.55 1.64 -0.25; Ga -1.69 -2.13 1.51; O 3.22 0.56 0.70; Zn -2.74 -1.81 -1.15", "imaginary_wavenumber_cm⁻¹": 231}, "end": {"hydrogen_is": "H on metal", "hydrogen": [{"nearest_O_Å": 2.352, "its_metals": "In at 1.89 Å (5 O), In at 2.22 Å (5 O), In at 2.27 Å (5 O)", "Bader_charge_e": -0.46}]}, "end_over_the_start_eV": {"r²SCAN": 0.4, "HSE06": 0.31, "DD-PBE0": 0.3, "HISS": 0.34, "HSE06, relaxed": 0.28}, "barrier_eV": {"r²SCAN": 0.74, "HSE06": 0.65, "DD-PBE0": 0.64, "HISS": 0.66, "HSE06, relaxed": 0.66}, "barrier's_range_across_methods": {"eV": 0.1, "percent_of_their_mean": 15}, "zero-point_change_eV": 0.02, "rates": {"100 °C": {"prefactor_THz": 0.68, "log10_of_the_rate_per_second": {"r²SCAN": 1.9, "HSE06": 3.1, "DD-PBE0": 3.2, "HISS": 3.0, "HSE06, relaxed": 3.0}, "range_in_decades": 1.3, "H's_rate_over_D's": 1.0}, "250 °C": {"prefactor_THz": 0.85, "log10_of_the_rate_per_second": {"r²SCAN": 4.8, "HSE06": 5.7, "DD-PBE0": 5.8, "HISS": 5.6, "HSE06, relaxed": 5.6}, "range_in_decades": 0.9, "H's_rate_over_D's": 1.1}, "400 °C": {"prefactor_THz": 0.97, "log10_of_the_rate_per_second": {"r²SCAN": 6.5, "HSE06": 7.1, "DD-PBE0": 7.2, "HISS": 7.1, "HSE06, relaxed": 7.1}, "range_in_decades": 0.7, "H's_rate_over_D's": 1.2}}}]}], "note_on_the_runs": "A run of rough relaxations has up to four, with the time of all and the steps of the longest.", "run_times": ["rough r²SCAN relaxations of a search, in our DFT code, 18 runs (172 atoms): 92 to 595 s each on 8 vCPUs (AMD EPYC, Intel Xeon).", "rough r²SCAN bands, with their saddles and descents, in our DFT code, 56 runs (172 atoms): 105 to 2,422 s each on 8 vCPUs (AMD EPYC, Intel Xeon).", "r²SCAN saddle search and single point, in our DFT code, 6 runs (172 atoms): 307 to 968 s each on 8 vCPUs (AMD EPYC).", "single points in HSE06, DD-PBE0, HISS, with the search for lower states, in our DFT code, 10 runs (172 atoms): 37 to 83 s each on one H200.", "HSE06 saddle search and single point, in our DFT code, 5 runs (172 atoms): 34 to 42 s each on one H200.", "r²SCAN relaxation and single point, in our DFT code, 5 runs (172 atoms): 221 to 291 s each on 8 vCPUs (AMD EPYC).", "HSE06 relaxation and single point, in our DFT code, 5 runs (172 atoms): 21 to 29 s each on one H200.", "the whole cell's rough r²SCAN force constants, by finite differences, in our DFT code, 7 runs (172 atoms): 176 to 238 s each on one H200.", "the whole cell's rough r²SCAN force constants, by finite differences, in our DFT code, 2 runs (172 atoms): 217 s each on one H100.", "single points in r²SCAN, HSE06, DD-PBE0, HISS, with the search for lower states, in our DFT code, 3 runs (172 atoms): 43 to 56 s each on one H100."]}